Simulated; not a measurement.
{"formula": "Bi4Ru2O11", "space_group": "P-1", "property": "band gap and magnetic moments under pressure", "method": {"name": "r²SCAN, from cells of slightly less and more volume with the shape and atoms relaxed, at 0 K", "program": "dft", "known_error": "In our tests of r²SCAN on nine mostly stiff crystals without moments, the gap's dE/d ln V was on average 1.0 eV from the measured one and its dE/dP 7 meV per GPa, though a soft crystal's error per GPa can be many times that, and those tests say nothing of a magnet's slopes."}, "notes": ["The slopes leave out spin–orbit coupling, which can change them.", "The remaining notes are on the crystal's structure and ground state.", "The magnetic orders were compared without spin–orbit coupling, which is strong on Ru, and can change which is lowest.", "r²SCAN can choose the wrong magnetic order, or give one to a crystal that really has none."], "caution": "The crystal's structure or ground state is in some doubt; see the notes after the results.", "structure": {"cell": {"a": 6.494, "b": 7.497, "c": 9.854, "alpha": 79.18, "beta": 88.64, "gamma": 89.96}, "sites": [["Bi", "2i", 0.0232, 0.0493, 0.3218], ["Bi", "2i", 0.1026, 0.5476, 0.3318], ["Bi", "2i", 0.2558, 0.3739, 0.0183], ["Bi", "2i", 0.253, 0.8753, 0.0216], ["Ru", "2i", 0.431, 0.2041, 0.6857], ["Ru", "2i", 0.4347, 0.7032, 0.6885], ["O", "2i", 0.0371, 0.0882, 0.1052], ["O", "2i", 0.0831, 0.6142, 0.1139], ["O", "2i", 0.1404, 0.2465, 0.6502], ["O", "2i", 0.1391, 0.668, 0.6744], ["O", "2i", 0.2725, 0.2744, 0.268], ["O", "2i", 0.2764, 0.8449, 0.2659], ["O", "2i", 0.3481, 0.946, 0.7167], ["O", "2i", 0.3865, 0.1825, 0.8858], ["O", "2i", 0.4093, 0.6328, 0.896], ["O", "2i", 0.5044, 0.5428, 0.3267], ["O", "2i", 0.492, 0.7866, 0.5011]], "relaxed_in": "r²SCAN", "starting_structure": "a guess, made by putting other elements into another crystal's structure, and relaxing or resizing it with learned potentials"}, "values": {"gap_slope_with_pressure_meV_per_GPa": -13.0, "gap_slope_with_log_volume_eV": 1.32, "least_direct_gap_slope_with_log_volume_eV": 1.59, "log_moment_slope_with_log_volume": 0.23, "hydrostatic_bulk_modulus_GPa": 101}, "ground_state": {"method": "r²SCAN", "program": "dft", "energy_above_hull_meV_per_atom": 2, "band_gap_eV": 0.41, "band_gap_with_spin_orbit_eV": 0.37, "magnetic_order": "antiferromagnetic"}, "notes_on_the_results": {"notes": ["With 2% less and more volume (steps of 0.02 in ln V), and the shape and atoms relaxed, in the same magnetic order, the pressure changes by +2.12 and −1.92 GPa, which is a bulk modulus of 101 GPa. Each 1% of volume changes a by 0.35%, b by 0.21% and c by 0.45%, and the angles too.", "The r²SCAN gap changes by −28 meV when squeezed and by +25 meV when stretched, so dE/d ln V is 1.32 eV and dE/dP is −13.0 meV per GPa.", "The least direct gap changes by −33 meV when squeezed and by +31 meV when stretched, so its dE/d ln V is 1.59 eV and its dE/dP is −15.8 meV per GPa.", "The integral of the spin density's size, which is 0.26 μB per atom, changes by −0.44% when squeezed and by +0.48% when stretched, so d ln m/d ln V is 0.23.", "The remaining notes are on the crystal's structure and ground state.", "The ground state's band edges weren't searched for again with spin–orbit coupling, so its gap with that may be too wide.", "Without a U, the gap in r²SCAN of a compound with moments on an open d shell can be several times too narrow."]}, "run_times": {"this_property": ["r²SCAN relaxation in a fixed cell, 9 runs (68 atoms, 48 k-points, spin-polarised): from 7.0 min (5 steps) to 11 min (7 steps) on 16 vCPUs (AMD EPYC), summing to 80 min.", "r²SCAN single point with band energies, 3 runs (68 atoms, 48 k-points, spin-polarised): from 3.2 min (bands at 53 k-points) to 6.0 min (bands at 54 k-points) on 16 vCPUs (AMD EPYC), summing to 15 min.", "Together these used 25 vCPU-hours."]}}